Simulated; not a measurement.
{"formula": "Ba2CuTe2F2", "space_group": "P-4m2", "property": "plasma frequency and Fermi velocity", "method": {"name": "r²SCAN+rVV10", "program": "The DFT code and BoltzTraP2 26.3.1", "known_error": "In our tests on 28 metals, its plasma frequencies missed the measured ones by 13% in the median and were mostly too high, most of all in the magnets Fe and FeSn, at 1.7 and 2.6 times the measured."}, "notes": ["BoltzTraP2 interpolated the bands from 288 irreducible k-points. The sums over the Fermi surface are at 300 K, without spin–orbit coupling. The plasma frequency is Drude's, unscreened. All electrons are taken to have one mean free path λ, which isn't calculated. Correlations that make electrons heavier are left out."], "caution": "The crystal's structure or ground state is in some doubt; see the notes after the results.", "values": {"plasma_frequency_eV": 2.12, "rms_fermi_velocity_1e5_m_per_s": 2.84, "resistivity_times_mean_free_path_1e-16_ohm_m2": 32.7, "lowest_plasma_frequency_eV": 0.44, "highest_plasma_frequency_eV": 2.58, "resistivity_times_mean_free_path_along_best_axis_1e-16_ohm_m2": 22.3, "resistivity_times_mean_free_path_along_worst_axis_1e-16_ohm_m2": 454}, "structure": {"cell": {"a": 4.485, "c": 8.674}, "sites": [["Ba", "2g", 0, 0.5, 0.3359], ["Cu", "1a", 0, 0, 0], ["Te", "2g", 0, 0.5, 0.8532], ["F", "1c", 0.5, 0.5, 0.5], ["F", "1d", 0, 0, 0.5]], "relaxed_in": "r²SCAN+rVV10", "starting_structure": "a calculated one from the Open Quantum Materials Database"}, "ground_state": {"method": "r²SCAN+rVV10", "program": "dft", "energy_above_hull_meV_per_atom": 33, "magnetic_order": "none"}, "notes_on_the_results": {"notes": ["The plasma frequency is 2.58 eV in the ab plane and 0.44 along c, with a root mean square of 2.12. On their own k-mesh, these sums have 0.53 states per eV and atom at the Fermi level.", "The resistivity times λ is 22.3 × 10⁻¹⁶ Ω m² in the ab plane and 454 along c, with a harmonic mean of 32.7.", "The remaining notes are on the crystal's structure and ground state.", "Spin–orbit coupling takes the ground state's density of states at the Fermi level from 0.54 to 0.38 per eV per atom. So large a change may come from a sharp peak, and is then unreliable."]}, "run_times": {"this_property": ["r²SCAN+rVV10 single point with band energies (7 atoms, 294 k-points, bands at 56 k-points): 21 s on 4 vCPUs (AMD EPYC).", "r²SCAN+rVV10 single point with band energies, 4 runs (7 atoms, 294 k-points): from 12 s (bands at 126 k-points) to 19 s (bands at 288 k-points) on 16 vCPUs (AMD EPYC), summing to 67 s.", "BoltzTraP2, band interpolation and Boltzmann transport, 3 runs (7 atoms, 3 bands): from 2 s (56 irreducible k-points) to 3 s (288 irreducible k-points) on 4 vCPUs (AMD EPYC), summing to 8 s.", "Together these used 20 vCPU-minutes."]}}